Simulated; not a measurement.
{"formula": "PbCd2F6", "space_group": "C2/m", "property": "refractive index and optical absorption", "method": {"name": "r²SCAN by independent particles, moved to HSE06's gap, without excitons, local fields, phonons or spin–orbit coupling", "program": "dft", "known_error": "In our tests on 54 crystals with direct gaps over 1.2 eV, it missed the refractive index measured below the gap by 3% on average, while Abbe numbers were about a quarter too high, and absorption near the edge was often only half the measured."}, "notes": ["If p, d or f levels of Pb form a band edge, spin–orbit coupling mixes them, which can shrink the spread between polarisations.", "The onsets rest on HSE06's gap, which is too narrow in such halides, and leave out excitons, which lower a real edge and so take back part of that error. In our tests on five, that gap lay from 1.5 eV under the measured edge of absorption to 0.3 above it.", "In our tests on five halides of Tl or Pb, HSE06's gap with the coupling was 0.4 to 1.0 eV narrower than the measured one.", "Coordinates of k are in the reciprocal axes of the conventional cell.", "The remaining notes are on the crystal's structure and ground state.", "Without spin–orbit coupling, the gap in r²SCAN of a halide of Tl or Pb is typically about 10% too narrow."], "caution": "Some of these results are doubtful; see the notes after them.", "values": {"refractive_index_at_long_wavelengths": 1.59, "electronic_permittivity": 2.53, "refractive_index_at_589_nm": 1.61, "refractive_index_at_589_nm_by_polarisation": {"along a": 1.6, "along b": 1.61, "perpendicular to the ab plane": 1.62}, "birefringence_at_long_wavelengths": 0.015, "birefringence_at_589_nm": 0.017, "abbe_number": 41, "onset_of_direct_absorption_at_1_per_μm_eV": 5.6, "onset_above_band_gap_eV": 1.06, "onset_of_direct_absorption_at_10_per_μm_eV": 5.88, "direct_absorption_at_589_nm_per_μm": 0, "efficiency_of_an_ideal_solar_cell_0.5_μm_thick_by_direct_absorption_percent": 0.0}, "structure": {"cell": {"a": 11.454, "b": 4.214, "c": 7.635, "beta": 121.12}, "sites": [["Pb", "2a", 0, 0, 0], ["Cd", "4i", 0.1774, 0, 0.6128], ["F", "4i", 0.0166, 0, 0.6901], ["F", "4i", 0.2569, 0, 0.3849], ["F", "4i", 0.359, 0, 0.9157]], "relaxed_in": "r²SCAN", "starting_structure": "a calculated one from the Alexandria database"}, "ground_state": {"method": "r²SCAN", "program": "dft", "energy_above_hull_meV_per_atom": 66, "magnetic_order": "none"}, "notes_on_the_results": {"notes": ["Every transition is moved up by 1.05 eV, which makes the least direct gap 5.60 eV, as in HSE06. The band gap in HSE06 is 4.54 eV, and without phonons nothing is absorbed between the two.", "The transition across r²SCAN's least direct gap, at the zone-boundary point k = (0, 0, 0.5), is allowed: its Kane energy 2|p|²/m is 2.20 eV, as a mean over polarisations.", "Some polarisation reaches 1 per μm at 5.60 eV, and at 5.86 eV all of them do, a spread of 0.26 eV. The first polarisation lies perpendicular to the ab plane and the last at 6° from a, 83° apart.", "Up to 13 eV, the mean ε₂, smoothed by 0.1 eV, has peaks of 1.7 at 6.2 eV, 2.2 at 7.8 eV and 2.2 at 9.0 eV.", "Spin–orbit coupling, which is left out, narrows the least direct gap by 0.10 eV, and may move the onsets by as much."]}, "run_times": {"this_property": ["HSE06 single point with band energies (9 atoms, 36 k-points, bands at 2 k-points): 15 s on 16 vCPUs (Intel Xeon).", "r²SCAN single point with independent-particle optics (9 atoms, 108 k-points, 81 bands, k·p interpolation between the k-points): 58 s on 4 vCPUs (Intel Xeon).", "r²SCAN single point with independent-particle optics (9 atoms, 108 k-points, 1 k-point for the optics, 20 empty bands): 25 s on 4 vCPUs (Intel Xeon).", "Together these used 9.5 vCPU-minutes."]}}